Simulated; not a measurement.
{"formula": "YScCu2As4", "space_group": "P4mm", "property": "electric field gradients and quadrupole couplings", "method": {"name": "r²SCAN", "program": "dft", "known_error": "In our tests on 74 crystals, 83 quadrupole couplings of various elements lay typically 10% from the measured ones, and within 25% four times in five, though small ones can be far off."}, "notes": ["The gradients are for atoms at rest. Vzz is the tensor's principal value of largest size. A coupling is the size of eQVzz/h, for the isotope's tabulated quadrupole moment Q (Stone, IAEA, INDC(NDS)-0833, 2021). A site's number counts its element's sites in the structure's order."], "caution": "Some of these results are doubtful; see the notes after them.", "values": {"sites": {"Y": {"Vzz_1e21_V_per_m2": 1.84, "asymmetry": 0.0}, "Sc": {"Vzz_1e21_V_per_m2": 0.28, "asymmetry": 0.0, "isotope": "45Sc", "quadrupole_coupling_size_MHz": 1.48, "highest_NQR_line_MHz": 0.316}, "Cu": {"Vzz_1e21_V_per_m2": 1.08, "asymmetry": 0.51, "Vzz_axis": "along c", "isotope": "63Cu", "quadrupole_coupling_size_MHz": 5.72, "highest_NQR_line_MHz": 2.98}, "As1": {"Vzz_1e21_V_per_m2": 1.54, "asymmetry": 0.0, "isotope": "75As", "quadrupole_coupling_size_MHz": 11.6, "highest_NQR_line_MHz": 5.81}, "As2": {"Vzz_1e21_V_per_m2": 3.58, "asymmetry": 0.0, "isotope": "75As", "quadrupole_coupling_size_MHz": 26.9, "highest_NQR_line_MHz": 13.5}, "As3": {"Vzz_1e21_V_per_m2": -27.3, "asymmetry": 0.01, "isotope": "75As", "quadrupole_coupling_size_MHz": 206, "highest_NQR_line_MHz": 103}}}, "structure": {"cell": {"a": 3.828, "c": 9.723}, "sites": [["Y", "1a", 0, 0, 0], ["Sc", "1b", 0.5, 0.5, 0.4658], ["Cu", "2c", 0.5, 0, 0.7248], ["As", "1a", 0, 0, 0.5629], ["As", "1b", 0.5, 0.5, 0.8882], ["As", "2c", 0.5, 0, 0.2419]], "relaxed_in": "r²SCAN", "starting_structure": "a calculated one from the Open Quantum Materials Database"}, "ground_state": {"method": "r²SCAN", "program": "dft", "energy_above_hull_meV_per_atom": 14, "magnetic_order": "none"}, "notes_on_the_results": {"notes": ["By Löwdin's projections, Cu's d orbitals hold 9.75 electrons, and dxy + dx²−y² − (dxz + dyz)/2 − dz² is +0.03, with z along the axis of Vzz. These counts move charge from anions to cations, so they compare only between sites with like neighbours, and to about 0.03 electron. A positive imbalance makes Vzz more positive, but uneven p orbitals, which aren't counted, often outweigh it.", "At Y, Sc, As1, As2 and As3, a coarser mesh of k-points may change the gradient by up to a quarter, or by 0.04 × 10²¹ V/m² where it is small."]}, "run_times": {"this_property": ["r²SCAN single point with electric field gradients (8 atoms, 2,700 k-points): 22 s on 16 vCPUs (AMD EPYC).", "r²SCAN single point with electric field gradients (8 atoms, 1,296 k-points): 56 s on 4 vCPUs (AMD EPYC).", "r²SCAN single point (8 atoms, 600 k-points): 41 s on 4 vCPUs (AMD EPYC).", "Together these used 12 vCPU-minutes."]}}